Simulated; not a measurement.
{"formula": "Pb4Ga4GeS12", "space_group": "P-42_1c", "property": "relaxed structure and ground state", "method": {"name": "PBE", "program": "VASP 6.6.1", "in_general": "The crystal is relaxed with density functional theory in VASP, a plane-wave PAW code, using PBE, a GGA functional, with spin. DFT starts from a learned potential's guess (PET-MAD or PET-OMat) where that lies near the starting structure, and from the starting structure too where the guess goes far. A few collinear magnetic orders are tried wherever a moment survives, and the relaxation keeps the starting symmetry unless such an order lowers it. All this is at 0 K, for perfectly ordered crystals, without zero-point energy, spin–orbit coupling, a Hubbard U or long-range dispersion forces. VASP gives the energies, forces and stresses, and our own optimiser moves the atoms and the cell, with the stress corrected for the finite cutoff.", "caveats": ["Spin–orbit coupling, which is left out, may narrow this gap. In our tests on 186 insulators with lead, pooled over methods from PBE and r²SCAN to hybrids and G₀W₀, it took 0.3 eV off the gap in the median, and up to 1.4."]}, "values": {"volume_Å3_per_atom": 25.13, "density_g_per_cm3": 4.93, "formation_energy_eV_per_atom": -0.593, "band_gap_eV": 2.35, "least_direct_gap_eV": 2.48, "magnetic_order": "none"}, "structure": {"cell": {"a": 12.959, "c": 6.284}, "sites": [["Pb", "8e", 0.0059, 0.3175, 0.4009], ["Ga", "8e", 0.1476, 0.764, 0.9596], ["Ge", "2a", 0, 0, 0], ["S", "8e", 0.0197, 0.6402, 0.9643], ["S", "8e", 0.0918, 0.0985, 0.2265], ["S", "8e", 0.1879, 0.7931, 0.3136]], "relaxed_in": "PBE", "starting_structure": "a measured one from the Crystallography Open Database", "before_relaxation": {"space_group": "P-42_1c", "cell": {"a": 12.673, "c": 6.128}, "sites": [["Pb", "8e", 0.0106, 0.3139, 0.4118], ["Ga", "8e", 0.1482, 0.7645, 0.9509], ["Ge", "2a", 0, 0, 0], ["S", "8e", 0.0176, 0.6401, 0.9641], ["S", "8e", 0.0933, 0.0957, 0.2388], ["S", "8e", 0.1912, 0.797, 0.3044]]}}, "measured": ["Measured at an unlisted temperature: a = 12.673 Å and c = 6.128 Å (Chen et al., Inorganic Chemistry, 2013; COD 4335589). The relaxed volume is 7.2% larger. In the measured cell, the relaxed fractional coordinates put every atom within 0.10 Å of its measured place."], "notes_on_the_results": {"notes": ["Relaxed Pb₄Ga₄GeS₁₂: space group P-42_1c, 42 atoms in the primitive cell, 25.13 Å³ per atom, 4.93 g/cm³", "Neighbours: Pb has 5 S at 2.82 to 3.24 Å [2 more S at 3.58 to 3.60 Å]. Ga has 4 S (1 at 2.29, 1 at 2.31 and 2 at 2.32 Å) [GaS₄ tetrahedron, angles 105 to 115°]. Ge has 4 S at 2.25 Å [GeS₄ tetrahedron, angles 102 to 114°]. S1 has 1 Ga at 2.31 Å and 3 Pb (1 at 2.82, 1 at 2.86 and 1 at 3.17 Å). S2 has 1 Ge at 2.25 Å, 1 Ga at 2.29 Å (Ge–S–Ga 105°) and 1 Pb at 3.24 Å. S3 has 2 Ga at 2.32 Å (110° apart) and 1 Pb at 2.94 Å. The shortest Pb–Ga distance is 3.55 Å, Ga–Ge 3.62 Å and Ga–Ga 3.80 Å.", "Formation energy: −0.593 eV per atom, from fcc Pb (space group Fm-3m), α-Ga (space group Cmce), Ge (space group Fd-3m) and orthorhombic S₈ (space group Fddd).", "Magnetism: no moments survive from a start with parallel spins.", "Band gap (PBE): 2.35 eV, indirect, from M to A. The least direct gap is 2.48 eV, at A. Spin–orbit coupling, which is left out, may narrow this gap. In our tests on 186 insulators with lead, pooled over methods from PBE and r²SCAN to hybrids and G₀W₀, it took 0.3 eV off the gap in the median, and up to 1.4."]}, "run_times": {"this_calculation": ["The learned potential PET-MAD, first guess at the structure, which DFT may not use (42 atoms): 26 s on 4 vCPUs (AMD EPYC).", "VASP, PBE single point, 2 runs (42 atoms): 2.5 min (4 k-points, spin-polarised, light settings) and 4.7 min (24 k-points) on 32 vCPUs (Intel Xeon).", "The learned potential PET-OMat, finite-difference Hessian to precondition DFT's relaxation (42 atoms): 11 s on 4 vCPUs (Intel Xeon).", "VASP, PBE relaxation (42 atoms, 4 k-points, 4 steps): 7.3 min on 32 vCPUs (AMD EPYC).", "VASP, PBE single point with band energies (42 atoms, 8 k-points, bands at 59 k-points): 30 min on 32 vCPUs (AMD EPYC).", "Together these used 24 vCPU-hours."]}}